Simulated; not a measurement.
{"formula": "AgPtF5", "space_group": "C2/c", "property": "surface energy and band edges", "of": {"face": "(0 1 0)", "termination": "2 F, with Ag at 0.46 Å beneath it as cut"}, "method": {"name": "r²SCAN on a slab, with HSE06 for the band edges that are marked so", "program": "dft", "known_error": "In our tests on ten faces, ionisation energies were on average 0.4 eV off in HSE06 and 0.8 in r²SCAN, and up to 1.1 and 1.7 too low (MgO), and seven faces' affinities 0.3 and 0.4 eV off on average, and up to 0.9 and 1.2; the surface energy is untested."}, "notes": ["The cut breaks 9.0 Ag–F (2.49 Å) bonds per nm², for the two new faces together.", "The slab is bare and stoichiometric. A learned potential (PET-OMat) chose its cut and starting positions, from which r²SCAN relaxed it, with its middle held. A reconstruction may have been missed.", "The values leave out spin–orbit coupling.", "The remaining notes are on the crystal's structure and ground state.", "r²SCAN puts Cu's and Ag's filled d levels too high, so such a compound's gap is typically 1 to 2 eV too narrow, and can close."], "caution": "Some of these results are doubtful; see the notes after them.", "structure": {"cell": {"a": 8.713, "b": 9.872, "c": 6.387, "beta": 126.97}, "sites": [["Ag", "4e", 0, 0.1294, 0.25], ["Pt", "4c", 0.25, 0.25, 0], ["F", "4e", 0, 0.66, 0.25], ["F", "8f", 0.1381, 0.0827, 0.0117], ["F", "8f", 0.2436, 0.3028, 0.2881]], "relaxed_in": "r²SCAN", "starting_structure": "a guess, made by putting other elements into another crystal's structure, and relaxing or resizing it with learned potentials", "slab": {"atoms": 70, "thickness_A": 24.7, "surface_cell": {"a": 6.39, "b": 7.06, "gamma": 99.4}}}, "values": {"surface_energy_J_per_m2": 0.13, "ionisation_energy_eV": 7.18, "electron_affinity_eV": 6.69, "ionisation_energy_hse06_eV": 8.15, "electron_affinity_hse06_eV": 6.4, "gap_at_face_eV": 0.48, "tensile_surface_stress_averaged_over_directions_N_per_m": 0.1, "outer_atoms_move_out_from_slab_middle_A": {"F": -0.06}}, "ground_state": {"method": "r²SCAN", "program": "dft", "energy_above_hull_meV_per_atom": 0, "magnetic_order": "none"}, "notes_on_the_results": {"notes": ["The face is weakly bound and r²SCAN lacks long-range dispersion forces, so its surface energy may be too low."]}, "run_times": {"this_property": ["The learned potential PET-OMat, first guess at the structure, which DFT may not use (14 atoms): 13 s on 4 vCPUs (AMD EPYC).", "The learned potential PET-OMat, screening and relaxations of candidate slabs, 3 runs (at most 128 atoms): from 67 s (1 face) to 12 min (14 faces) on 16 vCPUs, summing to 15 min.", "r²SCAN relaxation in a fixed cell, 6 runs (cell with vacuum): from 27 s (28 atoms, 16 k-points, 5 steps) to 76 s (84 atoms, 12 k-points, 6 steps) on 16 vCPUs (AMD EPYC), summing to 4.5 min.", "r²SCAN single point, 8 runs (cell with vacuum): from 12 s (42 atoms, 9 k-points) to 55 s (70 atoms, 20 k-points) on 16 vCPUs (AMD EPYC), summing to 3.8 min.", "r²SCAN single point, 4 runs: from 21 s (28 atoms, 9 k-points, cell with vacuum) to 27 s (14 atoms, 140 k-points) on 4 vCPUs (AMD EPYC), summing to 97 s.", "r²SCAN single point with band energies, 3 runs (cell with vacuum): from 43 s (42 atoms, 20 k-points, bands at 20 k-points) to 86 s (84 atoms, 12 k-points, bands at 17 k-points) on 16 vCPUs (AMD EPYC), summing to 3.5 min.", "r²SCAN single point with band energies, 2 runs (14 atoms, bands at 1 k-point): 12 s (75 k-points) and 13 s (90 k-points) on 4 vCPUs (AMD EPYC).", "HSE06 single point with band energies (14 atoms, 75 k-points, bands at 4 k-points): 27 s on 16 vCPUs (AMD EPYC).", "HSE06 single point, 3 runs (cell with vacuum): from 47 s (28 atoms, 9 k-points) to 2.9 min (56 atoms, 6 k-points) on 16 vCPUs (AMD EPYC), summing to 4.6 min.", "Together these used 8.7 vCPU-hours.", "These runs were for 3 cuts of its faces together."]}}